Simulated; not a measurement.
{"step": "Ga–H → bare Ga + H on a nearby anion", "site": "a dangling bond on Ga, backed by two As and one O", "place": "0.5 Å into the In₀.₅Ga₀.₅As from interface 2, the lower cation-terminated (001) face of In₀.₅Ga₀.₅As under Al₂O₃", "stack": "Al₂O₃ on cation-terminated In₀.₅Ga₀.₅As(001)", "series": ["the step X–H → bare X + H on a nearby anion (X is the site's own atom), at the dangling bonds in a stack of Al₂O₃ on cation-terminated In₀.₅Ga₀.₅As(001)"], "model": "The clean cell has 262 atoms and is 11.8 × 11.7 Å in the plane. It repeats 19 Å of In₀.₅Ga₀.₅As and 13 Å of amorphous Al₂O₃, with no vacuum. The cell is a periodic stack of 19 Å of In₀.₅Ga₀.₅As(001), at its own r²SCAN lattice in the plane, and 13 Å of amorphous Al₂O₃, of about 3.2 g/cm³. The alloy is ordered, with In and Ga in alternate planes that are normal to the interface. The channel's two faces have 19 In–O, 14 Ga–O and 2 Ga–H bonds. The film has just enough oxygen to close every shell. The learned potentials NEP89 and PET-MAD melted the film and cooled it over about 140 ps, with restraints that kept the faces' chosen bonds, the layers and a small dipole, and kept it from crystallising. It was chosen from several such quenches for a clean gap and a weak field in the channel, in r²SCAN. r²SCAN made and undid 12 defects in it, to let it settle, and relaxed its atoms and its period. A real interface has many local structures, and this is only one model. The disorder of so small a cell leaves a built-in field of about 0.5 V/nm in the film, in HSE06, which shifts its levels with depth.", "method": "Plane-wave PAW DFT in our DFT code, with waves that fade out about a cutoff of 510 eV and end at 561, the one k-point (¼, ¼, ¼) and 0.01 eV of Gaussian smearing. A model of springs sketched routes for this step, with its possible partners and the sides from which they meet. A learned potential followed those, and proposed 4 routes. The meta-GGA r²SCAN took a single point at each one's top, and relaxed the ends of each, with all atoms free in a fixed lattice. It ran a climbing-image nudged elastic band of five inner images on 1 of them. The screened hybrid HSE06 then relaxed that route's ends and band again. The values in the double range-separated hybrid HISS are single points on HSE06's structures. The values in the GGA RPBE are single points on r²SCAN's structures. The periodic images of each stage's fitted dipole are removed by this study's own model of layered dielectrics. Every functional's start, top and end were solved with a search for lower electronic states. This is one step at one site of one model, and another mechanism can be lower. The energies have no vibrations, tunnelling or temperature.", "known_errors": "Against 10 measured activation energies of H₂'s reaction with dangling bonds and of the H's loss, with zero-point terms, HSE06 was 0.35 eV off on average (16% of their size). That missed our marks, but beat predicting no change between like cases. The others' mean misses were: HISS 0.36 eV (17%), r²SCAN 0.39 eV (18%). At the Si and Ge of a channel, its barriers counted from H₂ in the gas were on average 0.33 eV too low (21%), and its energies to free an H atom 0.48 eV too high (18%). Some of the measured barriers count from H₂ dissolved in the oxide, which could move that first error by 0.1 eV (6%) either way. Those are all in Si, SiGe, SiC or SiO₂, and no other material's, passivant's or step's energy was checked. In 162 cases drawn at random, a wider search from another seed found a top over 0.1 eV lower in r²SCAN for 11, by up to 1.05 eV (65% of its barrier). In 124 cases, VASP's r²SCAN barrier on the same structures differed by 0.01 eV on average (0.9%).", "notes": ["In r²SCAN another route's end, with the products placed otherwise, lies 0.95 eV under this one's, so the barrier from there is that much higher."], "conventions": "The reaction energy is the end's less the start's. Each is this route's own local minimum, with the reactants or the products side by side, and their lowest form can lie well under it. Atoms keep their numbers in the clean stack, but for added ones and the site's own H, which follow those, and z runs across the layers. Each near atom is given in one periodic image, so a bond may cross the cell's edge. An IAO charge is an atom's charge in our DFT code's intrinsic atomic orbitals.", "bonds_in_HSE06": {"broken": ["Ga2–H263"], "formed": ["In3–O118", "O249–H263"]}, "barrier_eV": {"HSE06": 1.19, "HISS": 1.44, "r²SCAN": 1.13, "RPBE": 0.88}, "reverse_barrier_eV": {"HSE06": 0.34, "HISS": 0.41, "r²SCAN": 0.24, "RPBE": 0.26}, "reaction_energy_eV": {"HSE06": 0.85, "HISS": 1.03, "r²SCAN": 0.89, "RPBE": 0.62}, "agreement_of_the_functionals": {"spread_of_the_barrier": "0.56 eV, or 47% of HSE06's barrier", "all_give_the_reaction_energy_one_sign": true}, "paths": {"HSE06": {"distance_along_it_angstrom": [0.0, 0.6, 1.08, 1.62, 2.19, 2.54, 2.95], "uncorrected_energy_eV": [0.0, 0.06, 0.2, 0.54, 1.21, 0.95, 0.89], "lengths_angstrom": {"Ga2–H263": [1.57, 1.55, 1.55, 1.56, 1.79, 2.08, 2.18], "In3–O118": [3.03, 2.82, 2.66, 2.57, 2.54, 2.5, 2.42], "O249–H263": [2.75, 2.53, 2.33, 1.96, 1.3, 1.02, 0.99]}}, "r²SCAN": {"distance_along_it_angstrom": [0.0, 0.53, 1.12, 1.63, 2.22, 2.57, 2.89], "uncorrected_energy_eV": [0.0, 0.05, 0.2, 0.52, 1.14, 0.96, 0.93], "lengths_angstrom": {"Ga2–H263": [1.56, 1.55, 1.54, 1.55, 1.8, 2.07, 2.15], "In3–O118": [3.01, 2.8, 2.63, 2.55, 2.52, 2.5, 2.45], "O249–H263": [2.74, 2.56, 2.31, 1.96, 1.29, 1.02, 1.0]}}}, "hydrogen's_vibrations_in_r²SCAN": {"moving_atoms_with_all_others_held": ["H263"], "harmonic_modes_per_cm": {"start": [530, 714, 1876], "top": ["1008i", 1003, 1116], "end": [871, 904, 2816]}, "zero_point_energy_to_add_eV": {"barrier": {"H": -0.062, "D": -0.044}, "reverse_barrier": {"H": -0.153, "D": -0.108}, "reaction_energy": {"H": 0.091, "D": 0.065}}}, "rates": {"about": "Estimates as (kT/h) exp(−barrier/kT), with any zero-point term above, and with no entropy or tunnelling. They are for atoms that already lie as at that end, so the supply of a reactant isn't in them. A barrier under 0.15 eV has none, nor has a path with no top between its ends, or an end that is held or that lies over a dip. The isotope ratio is from the harmonic partition functions of the modes above. An error of 0.1 eV is a factor of 18 at 125 °C, and of 6 at 400 °C.", "forward at 125 °C": {"log10_per_second": {"HSE06": -1.4, "HISS": -4.5, "r²SCAN": -0.6, "RPBE": 2.6}, "spread_in_decades": 7.1, "rate_over_that_with_D_for_every_moving_H": 2.0}, "forward at 400 °C": {"log10_per_second": {"HSE06": 4.7, "HISS": 2.8, "r²SCAN": 5.2, "RPBE": 7.0}, "spread_in_decades": 4.2, "rate_over_that_with_D_for_every_moving_H": 1.6}, "reverse at 125 °C": {"log10_per_second": {"HSE06": 10.6, "HISS": 9.7}, "spread_in_decades": 0.9, "rate_over_that_with_D_for_every_moving_H": 3.9}, "reverse at 400 °C": {"log10_per_second": {"HSE06": 11.7, "HISS": 11.2}, "spread_in_decades": 0.5, "rate_over_that_with_D_for_every_moving_H": 2.3}}, "electrons_in_HSE06": {"gap of In₀.₅Ga₀.₅As, eV": 0.52, "start": {"iao_charges": {"H263": -0.14, "Ga2": 0.48, "O249": -0.92}}, "top": {"iao_charges": {"H263": 0.16, "Ga2": 0.26, "O249": -0.82}, "localised orbitals over the valence edge of In₀.₅Ga₀.₅As": [{"eV": -0.14, "spin": "both", "filling": 1.0, "largest_shares": {"H263": 0.19, "Ga2": 0.15, "As10": 0.13, "O249": 0.11}}]}, "end": {"iao_charges": {"H263": 0.34, "Ga2": 0.16, "O249": -0.76}, "localised orbitals over the valence edge of In₀.₅Ga₀.₅As": [{"eV": 0.31, "spin": "both", "filling": 1.0, "largest_shares": {"Ga2": 0.26, "As10": 0.15, "H263": 0.1, "O118": 0.07}}]}}, "ends_in_HSE06": {"start": [{"atom": "H263", "bonds_angstrom": {"Ga2": 1.566}}, {"atom": "Ga2", "bonds_angstrom": {"H263": 1.566, "O118": 1.857, "As9": 2.485, "As10": 2.585}, "bond_angles_degrees": [95.0, 97.5, 107.8, 112.9, 120.7, 123.1]}, {"atom": "O249", "bonds_angstrom": {"Al142": 1.817, "Al148": 1.822, "Al258": 1.936}, "bond_angles_degrees": [90.4, 97.9, 149.8]}], "end": [{"atom": "H263", "bonds_angstrom": {"O249": 0.991}}, {"atom": "Ga2", "bonds_angstrom": {"O118": 2.025, "As10": 2.729, "As9": 2.738}, "bond_angles_degrees": [90.9, 91.9, 125.4]}, {"atom": "O249", "bonds_angstrom": {"H263": 0.991, "Al142": 1.907, "Al148": 1.915, "Al258": 2.232}, "bond_angles_degrees": [86.8, 98.1, 98.6, 105.5, 111.0, 147.5]}]}, "near_atoms_in_HSE06_angstrom": {"start": {"H263": [0.79, -0.94, 1.16], "O249": [-0.24, -0.36, -1.32], "Ga2": [-0.26, -0.29, 2.13], "Al258": [-0.25, -2.22, -0.77], "Al142": [1.51, -0.5, -1.8], "O121": [-1.62, -2.05, 0.39], "O118": [-1.86, 0.46, 1.54], "O262": [1.58, -2.07, -1.06], "Al148": [-0.71, 0.93, -2.51], "Al197": [-2.7, -0.65, 0.49], "O183": [-1.41, 2.28, -1.55], "O205": [1.19, 1.19, -2.63], "O153": [2.91, 0.45, -1.05], "Al206": [2.26, 2.16, -1.4], "O227": [-3.43, 0.32, -0.84], "O156": [-0.93, -2.69, -2.41], "As10": [1.47, 1.13, 3.42], "O243": [1.29, -1.14, -3.56], "O261": [-2.3, 0.13, -3.22], "O236": [0.38, -4.01, -0.39], "As9": [-1.24, -1.93, 3.73], "Al199": [0.37, -2.71, -3.65], "In3": [-3.36, 3.01, 2.16]}, "top, those over 0.1 Å from the start": {"H263": [0.0, 0.0, 0.0], "O249": [-0.21, -0.3, -1.25], "Ga2": [-0.3, 0.03, 1.76], "O121": [-1.64, -1.95, 0.37], "O118": [-2.15, 0.64, 1.54], "Al197": [-2.83, -0.62, 0.51], "As9": [-1.1, -1.8, 3.56], "In3": [-3.31, 2.81, 2.12]}, "end, those over 0.1 Å from the start": {"H263": [-0.25, 0.15, -0.43], "O249": [-0.28, -0.25, -1.34], "Ga2": [-0.26, 0.03, 1.74], "Al258": [-0.3, -2.4, -0.73], "O121": [-1.62, -1.93, 0.36], "O118": [-2.16, 0.68, 1.48], "O262": [1.48, -2.06, -1.01], "Al148": [-0.73, 1.06, -2.66], "Al197": [-2.83, -0.61, 0.5], "As10": [1.54, 1.1, 3.49], "As9": [-1.09, -1.81, 3.58], "In3": [-3.26, 2.74, 2.1]}}, "run_times": ["r²SCAN relaxation in our DFT code (262 atoms): 176 s on 16 vCPUs (AMD EPYC).", "r²SCAN single point with a search for lower states in our DFT code, 4 runs (262 atoms): 114 to 273 s each on 32 vCPUs (AMD EPYC, Intel Xeon).", "sketches of the reaction's routes from a model of springs: 4 s on 2 vCPUs (AMD EPYC).", "searches for saddles and their ends with a learned potential, and not DFT (262 atoms): 28 s on one shared H100.", "r²SCAN single point in our DFT code, 4 runs (262 atoms): 114 to 186 s each on 16 vCPUs (AMD EPYC 9755, Intel Xeon, Intel Xeon 6975P-C).", "r²SCAN relaxation of a reaction's end in our DFT code, 8 runs (262 atoms): 151 to 402 s each on 16 vCPUs (AMD EPYC, AMD EPYC 9755, Intel Xeon, Intel Xeon Platinum 8488C).", "r²SCAN elastic band in our DFT code (262 atoms): 879 s on 32 vCPUs (AMD EPYC 9755).", "HSE06 relaxation in our DFT code (262 atoms): 330 s on 32 vCPUs (AMD EPYC).", "HSE06 single point with a search for lower states in our DFT code (262 atoms): 55 s on one H200.", "HSE06 relaxation of a reaction's end in our DFT code (262 atoms): 437 s on 32 vCPUs (AMD EPYC).", "HSE06 relaxation of a reaction's end in our DFT code (262 atoms): 21 s on one H100.", "HSE06 elastic band in our DFT code (262 atoms): 114 s on one H100.", "HSE06 single point with a search for lower states in our DFT code, 3 runs (262 atoms): 55 to 56 s each on one H100.", "HISS single point with a search for lower states in our DFT code, 4 runs (262 atoms): 69 to 74 s each on one H100.", "RPBE single point with a search for lower states in our DFT code, 4 runs (262 atoms): 92 to 361 s each on 32 vCPUs (AMD EPYC, Intel Xeon).", "r²SCAN displacements of hydrogen in our DFT code, 3 runs (262 atoms): 289 to 600 s each on 16 vCPUs (AMD EPYC, Intel Xeon)."]}